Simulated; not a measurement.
{"property": "XPS core-level shifts at a defect", "host": "wurtzite AlN", "formula": "AlN", "space_group": "P6_3mc", "defect": "B on a site of Al next to an interstitial H", "symbol": "B_Al–H_i(+1)", "charge": 1, "series": ["Core-level shifts of B in wurtzite AlN", "Core-level shifts of the host's atoms around a guest on a site of Al next to an interstitial H in wurtzite AlN"], "method": "Every value is calculated by DFT, and not measured, in the plane-wave PAW program VASP 6.6.1. The cell has 160 sites, on a lattice from r²SCAN in our DFT code, with one mean-value k-point, a cutoff of 410 eV and the PAW files Al_GW, B_GW, H and N. The start is the lowest state of this charge in an earlier search of many sites, shapes and spins, in r²SCAN and HSE06. Its relaxation is in the meta-GGA r²SCAN, as a closed shell. That state's bonds, charges and core levels are used to choose at most three atoms, within 5.5 Å of the defect. On that structure, r²SCAN, the screened hybrid HSE06 and the GGA PBEsol give each one's binding energy as the difference of two total energies (ΔSCF), without and with a whole core hole. Its electron leaves the cell, the valence electrons relax, and the atoms and the other core electrons are held. The hole has no spin, and there is no spin–orbit coupling. Such an energy holds a constant of the PAW file, so only its shift is given, from a reference in the same supercell. Our own code aligns each cell with the perfect one by its far atoms' core levels, and takes out the potential of a charged defect's images, as Kumagai and Oba's point charges (Phys. Rev. B 89, 195205) in the crystal's calculated static permittivity. Bader charges are from critic2, with the smooth valence density summed in the whole density's basins, so they can differ from all-electron ones. The warm-ups start from neutral atoms' density, which in a charged cell draws a harmless warning from VASP's mixer (BRMIX).", "definitions": "A positive shift is to a higher binding energy. It's that between two peaks of one sample, with one Fermi level, in the limit of few defects. A defect that moves the Fermi level also moves all the peaks together, which isn't counted. A charged defect's own potential is counted, with no screening by free carriers or by a nearby defect of the other sign. The initial-state part is from the Kohn–Sham core level in the ground state, and the screening part is the rest, which is negative where the electrons screen the hole better than at the reference. The final state is the one that an SCF with a closed shell reached, and there are no satellites, widths or intensities. Few atoms lie beside a dilute defect, so a shift doesn't show that its peak could be seen. A small v is a vacancy.", "lab_check": "This method missed its lab check, whose mark was a mean miss of 25%. On 36 shifts of a host's atom with one or two known bonds changed, r²SCAN's mean miss was 0.63 eV, or 56% of the measured shifts' mean size (59% in HSE06 and 52% in PBEsol). Of the 34 that were measured at 0.3 eV or more, it gave 33 the right sign and 1 almost no shift, but it gave the smaller shift of Si–H in silicon the wrong sign. All are lines of O, C, Si, Ge or As, so no metal's line was checked, and none was measured at a lone defect in a bulk crystal. They are of the same bond at a surface, at an interface or in a film, where its strain, screening and charge differ. Our shift was too large in 13 of the 14 where our defect was charged (mostly O–H), and too small in 15 of the 22 where it was neutral. On 6 shifts between two forms of a guest, mostly in heavily doped or implanted samples, r²SCAN's mean miss was 2.55 eV (89%), with every sign right. Most of that miss is from two shifts in SiO₂ between forms of opposite charge, which it made about 2.5 times too large.", "known_error": "In our tests in r²SCAN, a cell about twice as large moved 35 shifts at 16 charged defects by a mean 0.02 eV (1.5% of their mean size) and at most 0.08, and 12 shifts at 6 neutral ones by a mean 0.04 eV (6%) and at most 0.15, at a deep defect in silicon. A cutoff of 600 eV with harder PAW files for the light elements moved 20 shifts by a mean 0.01 eV (0.7%). Like atoms' core levels in the perfect cells differ by up to 0.04 eV, and mostly by under 0.01, so a shift of under 0.1 eV means little. Searching 61 defects again, with three times the random moves, found a lower state at 7 of their 183 stable charges (4%).", "notes": ["H has no core level.", "In our test on one pair of gas molecules, the frozen core of this PAW file for B made the B 1s shift 7% larger than all-electron ΔSCF's in PySCF."], "lines": [{"line": "B 1s", "atom": "B2", "which": "the defect's own B", "neighbours_in_r²SCAN": "3 N at 1.52 to 1.53 Å", "Bader_charge_in_r²SCAN_e": 2.14, "against": "the line of B_Al(0) in the same crystal", "shift_eV": {"r²SCAN": 0.67, "HSE06": 0.72, "PBEsol": 0.56}, "agreement_between_methods": "The three methods agree on the sign. They span 0.16 eV, or 25% of their mean size.", "parts_in_r²SCAN_eV": {"initial_state": 0.49, "screening": 0.18}, "alignment_and_images_included_in_r²SCAN_eV": 0.42, "reference_sites_in_r²SCAN": [{"neighbours": "4 N at 1.66 to 1.68 Å", "Bader_charge_e": 2.13}]}, {"line": "N 1s", "atom": "N3", "which": "an N that is bonded to H, and is on or near a site of its own, 1.0 Å from the nearest part of the defect", "neighbours_in_r²SCAN": "1 H at 1.01 Å and 3 Al at 1.88 to 1.90 Å", "Bader_charge_in_r²SCAN_e": -1.99, "against": "the line of N in the perfect crystal", "shift_eV": {"r²SCAN": 1.31, "HSE06": 1.28, "PBEsol": 1.18}, "agreement_between_methods": "The three methods agree on the sign. They span 0.13 eV, or 10% of their mean size.", "parts_in_r²SCAN_eV": {"initial_state": 0.95, "screening": 0.36}, "alignment_and_images_included_in_r²SCAN_eV": 0.36, "reference_sites_in_r²SCAN": [{"neighbours": "4 Al at 1.89 to 1.90 Å", "Bader_charge_e": -2.4}]}, {"line": "N 1s", "atom": "N5", "which": "of the N at and around the defect, the one with the largest initial-state shift, which is on or near a site of its own, 1.5 Å from the nearest part of the defect", "neighbours_in_r²SCAN": "1 B at 1.53 Å and 3 Al at 1.95 to 1.99 Å", "Bader_charge_in_r²SCAN_e": -2.33, "against": "the line of N in the perfect crystal", "shift_eV": {"r²SCAN": 1.37, "HSE06": 1.39, "PBEsol": 1.33}, "agreement_between_methods": "The three methods agree on the sign. They span 0.06 eV, or 4% of their mean size.", "parts_in_r²SCAN_eV": {"initial_state": 1.47, "screening": -0.1}, "alignment_and_images_included_in_r²SCAN_eV": 0.36, "reference_sites_in_r²SCAN": [{"neighbours": "4 Al at 1.89 to 1.90 Å", "Bader_charge_e": -2.4}]}], "structure_in_r²SCAN": {"shape": "One H lies between the sites, with 1 N at 1.01 Å. One B lies 0.61 Å from a 4-fold site of Al, with 3 N at 1.52 to 1.53 Å and 1 H at 1.77 Å. Those two atoms are 1.77 Å apart.", "largest_force_eV_per_Å": 0.02, "triplet_above_the_closed_shell_at_this_structure_and_k_point_eV": 4.63, "nearest_and_most_shifted_atoms": {"columns": "atom, x, y and z (Å from the defect's middle), Bader charge (e), and initial-state shift (eV; Al 2p, B 1s and N 1s) from its own site in the perfect crystal, or for one of the defect's own atoms from its reference", "rows": ["H1 0.711 0.416 -0.321 +0.36 –", "B2 -0.711 -0.416 0.321 +2.14 +0.49", "N3 1.558 0.899 -0.598 -1.99 +0.95", "N4 -0.320 -0.188 1.776 -2.33 +1.38", "N5 -1.635 0.585 -0.375 -2.33 +1.47", "N6 -0.313 -1.718 -0.374 -2.33 +1.47", "Al7 1.397 0.804 -2.486 +2.40 +0.36", "Al8 1.382 2.641 0.089 +2.40 +0.34", "Al9 2.975 -0.127 0.089 +2.40 +0.35", "Al10 -3.364 -0.173 0.119 +2.40 +0.62", "Al11 -1.835 -2.841 0.116 +2.40 +0.64", "Al12 -0.241 -1.960 2.571 +2.40 +0.58", "Al13 -1.816 0.768 2.570 +2.40 +0.58", "N14 -0.176 -0.105 -2.982 -2.39 +0.43", "Al15 1.302 0.750 2.505 +2.40 +0.93", "Al16 -0.236 -1.863 -2.359 +2.40 +0.70", "Al17 1.312 -2.754 0.126 +2.40 +0.79", "Al18 -1.721 2.514 0.122 +2.40 +0.80"]}, "references": {"B_Al(0)": "One B lies on a 4-fold site of Al, with 4 N at 1.66 to 1.68 Å."}, "primitive_cell_Å": ["3.1071 0.0000 0.0000", "-1.5536 2.6908 0.0000", "0.0000 0.0000 4.9789"], "supercell_matrix": [[-4, 0, 0], [1, -2, 2], [2, 5, 0]], "nearest_image_Å": 12.4}, "run_times": ["r²SCAN relaxation in VASP, with core levels and a triplet's single point, 2 runs (160 to 161 atoms): 589 to 775 s each on 16 vCPUs (AMD EPYC).", "r²SCAN relaxation of the perfect cell in VASP, with core levels (160 atoms): 205 s on 16 vCPUs (AMD EPYC).", "r²SCAN single point in VASP, and its Bader charges in critic2, 3 runs (160 to 161 atoms): 230 to 316 s each on 16 vCPUs (AMD EPYC, Intel Xeon).", "r²SCAN single points without a core hole and with each, in VASP, from a semilocal warm-up, 3 runs (160 to 161 atoms): 313 to 809 s each on 16 vCPUs (AMD EPYC).", "HSE06 single point without a core hole, in VASP, from a semilocal warm-up, 3 runs (160 to 161 atoms): 400 to 627 s each on 16 vCPUs (AMD EPYC, Intel Xeon).", "HSE06 single point with a core hole, in VASP, from a semilocal warm-up, 5 runs (160 to 161 atoms): 400 to 659 s each on 16 vCPUs (AMD EPYC, Intel Xeon).", "PBEsol single points without a core hole and with each, in VASP, from a semilocal warm-up, 3 runs (160 to 161 atoms): 100 to 241 s each on 16 vCPUs (AMD EPYC, Intel Xeon).", "PBEsol single point without a core hole, in VASP, from a semilocal warm-up (160 atoms): 59 s on 16 vCPUs (Intel Xeon)."]}